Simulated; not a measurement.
{"formula": "Dy2Ir3Ge5", "space_group": "Ibam", "property": "plasma frequency and Fermi velocity", "method": {"name": "r²SCAN", "program": "Our DFT code and BoltzTraP2 26.3.1", "known_error": "In our tests on 28 metals, its plasma frequencies missed the measured ones by 13% in the median and were mostly too high, most of all in the magnets Fe and FeSn, at 1.7 and 2.6 times the measured."}, "notes": ["BoltzTraP2 interpolated the bands from 6141 irreducible k-points. The sums over the Fermi surface are at 300 K, without spin–orbit coupling. The plasma frequency is Drude's, unscreened. All electrons are taken to have one mean free path λ, which isn't calculated. Correlations that make electrons heavier are left out.", "The remaining notes are on the crystal's structure and ground state.", "Dy is calculated as trivalent, with its 4f electrons held in the core, so their moment and levels are left out. Its PAW file is pslibrary's, regenerated with an added f projector that was set by agreement with VASP.", "The ground state's values with spin–orbit coupling are our DFT code's without it, plus the changes that VASP finds in r²SCAN, since our DFT code can't add it with our PAW files that hold 4f electrons in the core."], "structure": {"cell": {"a": 10.201, "b": 11.693, "c": 5.989}, "sites": [["Dy", "8j", 0.225, 0.3659, 0], ["Ir", "4a", 0, 0, 0.25], ["Ir", "8j", 0.1119, 0.6422, 0], ["Ge", "4b", 0.5, 0, 0.25], ["Ge", "8g", 0, 0.2236, 0.25], ["Ge", "8j", 0.1615, 0.0983, 0]], "relaxed_in": "r²SCAN", "starting_structure": "a calculated one from the Materials Project"}, "values": {"plasma_frequency_eV": 2.53, "rms_fermi_velocity_1e5_m_per_s": 3.58, "resistivity_times_mean_free_path_1e-16_ohm_m2": 30.7, "lowest_plasma_frequency_eV": 2.47, "highest_plasma_frequency_eV": 2.61, "resistivity_times_mean_free_path_along_best_axis_1e-16_ohm_m2": 28.5, "resistivity_times_mean_free_path_along_worst_axis_1e-16_ohm_m2": 34.5}, "ground_state": {"method": "r²SCAN", "program": "our DFT code", "energy_above_hull_meV_per_atom": 3, "magnetic_order_without_4f_moments": "none"}, "notes_on_the_results": {"notes": ["The plasma frequency is 2.61 eV along c, 2.52 along b and 2.47 along a, with a root mean square of 2.53. On their own k-mesh, these sums have 0.34 states per eV and atom at the Fermi level.", "The resistivity times λ is 28.5 × 10⁻¹⁶ Ω m² along b, 29.8 along c and 34.5 along a, with a harmonic mean of 30.7."]}, "run_times": {"this_property": ["Our DFT code, r²SCAN single point with band energies, 17 runs (20 atoms, 144 k-points): from 17 s (bands at 51 k-points) to 2.6 min (bands at 920 k-points) on 16 vCPUs (AMD EPYC), summing to 26 min.", "BoltzTraP2, band interpolation and Boltzmann transport, 5 runs (20 atoms, 6 bands): from 2 s (51 irreducible k-points) to 15 s (1,840 irreducible k-points) on 4 vCPUs (AMD EPYC), summing to 27 s.", "BoltzTraP2, band interpolation and Boltzmann transport (20 atoms, 6 bands, 6,141 irreducible k-points): 2.1 min on 32 vCPUs (AMD EPYC).", "Together these used 8.1 vCPU-hours."]}}